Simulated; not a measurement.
{"formula": "KCoMnCl5", "space_group": "C2/c", "property": "magnetic ordering temperature, exchange couplings and magnons", "method": {"name": "r²SCAN+U+rVV10 (U = 2.3 eV on Co and 1.7 eV on Mn) fit to collinear orders' energies, with a classical Monte Carlo", "program": "The DFT code and UppASD 6.0.2", "known_error": "On oxides and fluorides with a U it was mostly too low, and came within a quarter of the measured ordering temperature for 7 of 9 in our first test but only 1 of 11 in a second, where it gave 0.1 to 2 times the measured one, and it was far too high for a ferromagnetic iodide."}, "notes": ["These values belong to the calculated collinear order, which may well not be the real one, and another order would have others.", "The couplings are from the energies of collinear orders, with the relaxed crystal held. 24 runs were made, in cells of up to 32 atoms. The k-meshes have 12 to 24 points.", "The model leaves out anisotropy, which can hold a collinear order against a small gain.", "The Curie–Weiss temperature is much rougher than an ordering temperature, and can have the wrong sign where couplings compete.", "A coupling's neighbours are the number of such pairs that an atom of its first site has, on average.", "With a U the couplings and magnons may still be too strong. Classical spins order too low, which can hide that in the temperature.", "The remaining notes are on the crystal's structure and ground state.", "A non-collinear magnetic order, of which none was calculated, may be lower.", "In our tests on five chlorides and bromides, the gap in r²SCAN with a U was up to 1.5 eV too narrow.", "r²SCAN+U+rVV10 can choose the wrong magnetic order, or give one to a crystal that really has none."], "caution": "Some of these results are doubtful; see the notes after them.", "structure": {"cell": {"a": 8.495, "b": 11.391, "c": 9.063, "beta": 111.8}, "sites": [["K", "4e", 0, 0.3467, 0.25], ["Co", "4e", 0, 0.6847, 0.25], ["Mn", "4a", 0, 0, 0], ["Cl", "4e", 0, 0.0772, 0.25], ["Cl", "8f", 0.1188, 0.2037, 0.6113], ["Cl", "8f", 0.1868, 0.4297, 0.9448]], "relaxed_in": "r²SCAN+U+rVV10 (U = 2.3 eV on Co and 1.7 eV on Mn)", "starting_structure": "a calculated one from the Alexandria database"}, "values": {"neel_temperature_K": null, "mean_field_temperature_K": null, "curie_weiss_temperature_K": -124, "model_keeps_the_order": false, "magnon_bandwidth_meV": null, "mean_spins_with_what_they_induce_μB": {"Co": 3.0, "Mn": 5.0}, "chief_couplings": [{"pair": "Co–Mn", "distance_Å": 4.25, "neighbours": 2, "spins": "half opposed", "J_meV": -5.64}, {"pair": "Co–Mn", "distance_Å": 4.52, "neighbours": 2, "spins": "opposed", "J_meV": -6.3}, {"pair": "Co–Mn", "distance_Å": 5.89, "neighbours": 2, "spins": "parallel", "J_meV": 0.04}, {"pair": "Co–Mn", "distance_Å": 6.87, "neighbours": 2, "spins": "parallel", "J_meV": -0.13}, {"pair": "Co–Mn", "distance_Å": 7.69, "neighbours": 2, "spins": "half opposed", "J_meV": -0.31}, {"pair": "Mn–Mn", "distance_Å": 4.53, "neighbours": 2, "spins": "opposed", "J_meV": -6.59}, {"pair": "Mn–Mn", "distance_Å": 7.1, "neighbours": 2, "spins": "half opposed", "J_meV": -0.24}, {"pair": "Mn–Mn", "distance_Å": 7.53, "neighbours": 4, "spins": "half opposed", "J_meV": -0.02}, {"pair": "Mn–Mn", "distance_Å": 8.01, "neighbours": 2, "spins": "parallel", "J_meV": -0.06}, {"pair": "Co–Co", "distance_Å": 7.1, "neighbours": 4, "spins": "half opposed", "J_meV": -0.16}, {"pair": "Co–Co", "distance_Å": 7.42, "neighbours": 2, "spins": "half opposed", "J_meV": -0.06}]}, "ground_state": {"method": "r²SCAN+U+rVV10", "program": "dft", "energy_above_hull_meV_per_atom": 35, "magnetic_order": "antiferromagnetic"}, "notes_on_the_results": {"notes": ["They are fitted to E = −Σ J e·e over pairs of unit vectors, so a positive J favours parallel spins. There are 16 couplings, out to 8.5 Å, which take in those of longer bonds. Of the couplings, 5 are too small to tell from none, and taken as none. The fit has no separate term for 2 bonds within that reach, the shortest at 8.49 Å, so their couplings are either missing or taken in by others. The fit misses the energies by 0.02 meV per spin, where those energies span 25 meV per spin.", "All of one atom's couplings add up to: Co +12.4, Mn +25.5 meV. In such a sum each counts as positive where it favours this order. In the model, parallel spins lie 25 meV per spin above this order, with the structure held.", "Cooled in UppASD, the model ends in a spiral or canted state, 0.84 meV per spin below this order. That gain is 8.2% of the cooled state's energy. In that state the Co–Mn pairs at 4.25 Å that are parallel in this order have a mean cosine of −0.29, and the Co–Mn pairs at 4.25 Å that are opposed in this order have a mean cosine of −0.29.", "In a classical Monte Carlo (UppASD) the cooled state orders at 30 K, against 84 K in mean field. Since that state isn't the collinear order that was calculated, neither of its temperatures is given as a value.", "With the same couplings, quantum spins that all had one S would have mean-field and Curie–Weiss temperatures (S + 1)/S times as large as these classical ones. But the model's moments differ in size, and if the real spins do too, no such factor holds.", "The remaining notes are on the crystal's structure and ground state.", "In rougher runs, whose k-points may differ, another magnetic order lies only 0.8 meV per Co or Mn atom above the one that is given, and has a gap in r²SCAN+U+rVV10 that is about 0.4 eV narrower."]}, "run_times": {"this_property": ["r²SCAN+U+rVV10 single point, 21 runs (spin-polarised): from 9 s (16 atoms, 24 k-points) to 61 s (32 atoms, 18 k-points) on 16 vCPUs, summing to 8.4 min.", "r²SCAN+U+rVV10 single point, 3 runs (16 atoms, 24 k-points, spin-polarised): 22 to 38 s each on 4 vCPUs (Intel Xeon), summing to 85 s.", "UppASD, classical Heisenberg Monte Carlo temperature scan with the model's ground state (8 spins and 72 couplings per cell, supercells of some thousands of spins): 20 s on 16 vCPUs (Intel Xeon).", "Together these used 2.4 vCPU-hours."]}}